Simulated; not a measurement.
{"material": "amorphous SiO₂/largely crystalline HfO₂ with an oxide layer of 75% Sc and 25% Ta", "family": "dipole layers between amorphous silica and largely crystalline hafnia", "design": {"dopant": "Ta", "codopant": "Sc", "share": 75}, "added_cations_1e14_per_cm2": {"Sc": 5.44, "Ta": 1.81}, "method": "Learned potentials made this structure. NEP89 quenched the two films, and PET-MAD relaxed them, and then, with every mass set to 25 u, melted the middle of the stack at 5000 K, held it at 3200 K for 4.5 ps, cooled it to 1400 K in 9 ps and then to 100 K, and relaxed it. r²SCAN at 500 eV (PAW, Γ point, dipole correction) then relaxed it for up to 12 steps, towards 0.12 eV/Å. Atoms tagged 0 stayed where the potentials put them, and those tagged 2 moved as one body. The undoped stacks' and crystalline oxides' values were calculated beforehand in the DFT code, with the same PAW files. A threshold shift is the vacuum step of a blank, which is the same stack with a layer of HfO₂, less this stack's.", "check_against_measurements": "This method missed its check: for six elements, differences between mean shifts were 0.32 V off, where 0.25 was allowed and predicting no change gives 0.44. That supports a large change's direction, and not its size. The other quantities are unchecked. Measured with Sc alone, in other stacks: −0.05 V for a whole film of its oxide, with fixed charge taken out (Adachi et al., ECS Transactions 11(4), 157, 2007).", "limits": "There is no silicon channel, gate metal or fixed charge, and the layer was put at the interface by hand. The potentials have no explicit long-range electrostatics. PET-MAD's energies favour large dipoles more than r²SCAN's do, so it probably exaggerates differences between layers. The slab's free faces can set its gap. The melt's height is fixed by an assumed volume for each oxide, which the added thickness mostly repeats.", "note": "This is one small glass. Its step scatters from glass to glass by 0.6 to 1.2 V, depending on the layer, so only the mean of many is a prediction. A state's shares are as the DFT code divides it among the atoms, and another division would give other shares.", "zero_of_the_shifts": "The blank only adds HfO₂ to HfO₂, which should shift nothing, yet its vacuum step lies 0.26 ± 0.05 V from that of the stack with no layer, for an unknown cause. So the zero of these shifts is unsure by about that much, and those from the blank were mostly more negative than the measured ones. This layer's mean shift is negative from the blank and positive from the stack with no layer, so the calculation doesn't show which way it moves a threshold.", "threshold_shift_of_all_cells_V": {"mean": -0.131, "standard_error": 0.081, "cells": 126, "mean_from_the_stack_with_no_layer": 0.129}, "r2SCAN": {"vacuum_step_hafnia_less_silica_eV": -1.207, "slab_gap_eV": 3.431, "highest_filled_state_shares": {"Si": 0.0, "O": 0.95, "Hf": 0.05, "Sc": 0.0, "Ta": 0.0}, "lowest_empty_state_shares": {"Si": 0.01, "O": 0.36, "Hf": 0.36, "Sc": 0.14, "Ta": 0.13}, "threshold_shift_V": -0.319, "largest_force_left_eV_per_angstrom": 0.072, "dopants": {"Sc": {"effective_coordination_number": 4.32, "oxygen_bond_angstrom": 2.026, "share_of_its_oxygens_on_Si": 0.46, "share_of_its_oxygens_on_Hf": 0.5}, "Ta": {"effective_coordination_number": 4.92, "oxygen_bond_angstrom": 1.93, "share_of_its_oxygens_on_Si": 0.33, "share_of_its_oxygens_on_Hf": 0.33}}, "Si_O_Si_bridges": 41, "oxygens_on_one_Si": 14, "O_O_bonds": 0}, "structure_from_the_learned_potentials": {"cell_angstrom": [10.5, 10.5, 29.0], "elements": "Si Si O O Si O Si O Si Si O O O O O O Si O O Si O O Si O O O O O Si O O O O Si O O Si Si O O Si O Si Si O O Si Si O O O O O O Si O O O O O O O Si O O Si O Si Si O O Si O O O Hf Hf O Hf Hf O Hf Hf O O O O O O Hf O O O O O O O O O Hf Hf O O O Hf Hf O O O Hf O O O O Hf O Hf O O Hf Hf O Hf Hf Hf Hf O O O O O Hf O Hf O O O O O Hf O O O Hf O O Sc Ta O O Sc Sc O O O Ta O O Sc Sc O O O Sc O O", "tags": "1010111100011110001000011011000000011001111000111010100111000110000100011122122211121221221112212221211211121222212111221211212111222211212111221111111111111111111111", "positions_angstrom": [[10.219, 2.044, 14.884], [3.743, 7.962, 6.188], [4.025, 8.375, 11.926], [6.683, 7.696, 8.083], [9.898, 8.954, 12.382], [1.274, 7.895, 9.488], [4.28, 2.888, 11.368], [2.711, 5.62, 9.289], [7.82, 4.75, 7.241], [2.595, 2.684, 7.517], [5.491, 1.182, 6.354], [9.061, 4.796, 12.705], [7.198, 9.405, 15.971], [5.104, 2.63, 12.732], [4.279, 1.475, 10.55], [7.615, 5.301, 8.759], [2.109, 6.927, 8.497], [10.08, 1.79, 8.354], [5.85, 6.979, 10.359], [6.416, 6.373, 8.967], [4.412, 10.348, 8.316], [3.906, 3.559, 7.836], [4.159, 0.345, 6.78], [0.62, 9.91, 12.803], [7.807, 1.386, 17.053], [9.396, 4.462, 7.078], [4.255, 5.493, 13.32], [2.47, 4.159, 17.231], [6.806, 7.455, 6.471], [1.114, 6.364, 7.365], [6.284, 1.548, 8.851], [2.072, 2.208, 8.954], [2.573, 7.153, 5.336], [4.028, 4.717, 8.957], [5.128, 5.672, 8.304], [0.091, 3.546, 10.231], [10.12, 7.898, 9.586], [6.64, 1.864, 7.285], [7.368, 5.939, 6.216], [10.34, 7.469, 12.898], [1.218, 0.887, 12.494], [1.513, 5.648, 12.827], [0.89, 6.788, 13.935], [9.496, 8.738, 6.543], [3.752, 9.564, 5.888], [1.523, 3.654, 6.844], [2.42, 3.258, 15.907], [0.591, 2.172, 9.627], [4.651, 4.068, 10.319], [0.493, 5.216, 5.148], [2.853, 3.524, 12.018], [6.892, 3.44, 7.008], [0.419, 2.007, 13.41], [9.544, 8.254, 8.104], [1.056, 6.641, 5.773], [9.67, 6.474, 10.105], [9.677, 8.971, 10.779], [0.907, 1.174, 10.932], [3.296, 7.754, 7.752], [2.926, 1.389, 6.627], [8.011, 1.134, 6.888], [2.745, 0.647, 13.147], [2.826, 4.699, 13.13], [10.473, 7.84, 5.591], [5.292, 7.533, 5.855], [9.605, 1.288, 6.86], [10.063, 10.273, 6.478], [5.192, 0.543, 9.557], [0.107, 3.94, 6.14], [7.954, 8.522, 6.001], [10.096, 2.412, 5.751], [5.443, 8.347, 11.151], [2.631, 0.431, 18.311], [5.456, 0.252, 18.234], [1.919, 4.032, 22.035], [8.639, 0.531, 23.417], [7.243, 1.215, 18.962], [4.638, 7.537, 21.842], [3.392, 0.533, 23.426], [6.053, 2.282, 22.316], [3.494, 9.242, 19.998], [1.746, 8.995, 18.73], [1.82, 4.031, 19.305], [9.89, 4.035, 21.831], [3.818, 8.033, 17.815], [9.889, 0.534, 21.835], [4.688, 2.286, 23.793], [6.236, 8.987, 20.252], [4.638, 0.537, 21.839], [0.806, 5.783, 22.317], [2.448, 4.193, 14.618], [5.636, 10.243, 13.849], [8.394, 5.22, 16.69], [9.887, 7.534, 21.832], [1.918, 7.535, 22.037], [5.147, 7.932, 14.896], [9.936, 2.286, 23.791], [7.496, 9.284, 23.841], [7.496, 5.779, 23.846], [7.525, 3.472, 16.762], [6.053, 9.283, 22.319], [4.617, 5.72, 16.209], [3.436, 2.751, 19.611], [2.246, 2.283, 23.852], [5.262, 9.138, 16.796], [9.035, 10.07, 16.88], [8.824, 6.197, 19.259], [2.247, 9.284, 23.851], [8.393, 10.084, 18.917], [3.391, 7.533, 23.428], [7.168, 0.533, 22.025], [4.638, 4.04, 21.841], [1.918, 0.533, 22.038], [3.576, 5.555, 19.167], [0.805, 2.283, 22.32], [5.866, 3.64, 17.839], [9.968, 6.276, 17.36], [5.935, 5.864, 20.183], [9.937, 9.279, 23.791], [8.642, 7.53, 23.418], [9.501, 4.31, 19.838], [7.495, 2.281, 23.84], [4.072, 0.722, 19.722], [4.795, 7.624, 19.703], [0.804, 9.282, 22.32], [7.919, 8.036, 19.288], [7.168, 4.033, 22.026], [0.644, 9.181, 20.191], [9.098, 3.156, 15.175], [3.529, 2.095, 15.766], [7.165, 7.531, 22.033], [3.391, 4.033, 23.428], [9.937, 5.78, 23.788], [8.641, 4.03, 23.416], [1.298, 7.133, 17.786], [0.082, 4.466, 18.111], [4.688, 5.784, 23.803], [5.833, 2.115, 20.173], [2.245, 5.784, 23.848], [5.056, 4.087, 19.583], [9.018, 8.085, 17.51], [0.818, 5.474, 20.258], [4.69, 9.286, 23.797], [6.051, 5.781, 22.324], [6.62, 4.329, 15.003], [8.639, 9.366, 13.343], [3.545, 8.902, 13.754], [6.947, 8.833, 14.022], [7.303, 6.833, 14.451], [6.543, 8.213, 12.331], [8.659, 5.164, 14.465], [3.032, 6.202, 17.313], [0.586, 9.871, 17.208], [1.04, 2.322, 15.93], [9.764, 0.572, 15.305], [5.552, 5.884, 14.684], [10.5, 6.169, 15.182], [3.675, 9.936, 15.711], [10.309, 5.112, 11.307], [4.442, 1.344, 14.025], [8.183, 3.048, 18.968], [2.129, 7.665, 14.437], [5.742, 9.762, 10.394], [2.13, 0.485, 16.433], [0.555, 2.751, 20.079], [6.293, 7.807, 18.132]]}, "structure_after_r2SCAN": {"cell_angstrom": [10.5, 10.5, 29.0], "elements": "Si Si O O Si O Si O Si Si O O O O O O Si O O Si O O Si O O O O O Si O O O O Si O O Si Si O O Si O Si Si O O Si Si O O O O O O Si O O O O O O O Si O O Si O Si Si O O Si O O O Hf Hf O Hf Hf O Hf Hf O O O O O O Hf O O O O O O O O O Hf Hf O O O Hf Hf O O O Hf O O O O Hf O Hf O O Hf Hf O Hf Hf Hf Hf O O O O O Hf O Hf O O O O O Hf O O O Hf O O Sc Ta O O Sc Sc O O O Ta O O Sc Sc O O O Sc O O", "tags": "1010111100011110001000011011000000011001111000111010100111000110000100011122122211121221221112212221211211121222212111221211212111222211212111221111111111111111111111", "positions_angstrom": [[10.291, 2.0, 14.755], [3.743, 7.962, 6.188], [4.106, 8.37, 11.867], [6.683, 7.696, 8.083], [9.971, 8.905, 12.35], [1.286, 7.9, 9.49], [4.315, 2.846, 11.323], [2.709, 5.618, 9.293], [7.82, 4.75, 7.241], [2.595, 2.684, 7.517], [5.491, 1.182, 6.354], [9.062, 4.767, 12.574], [7.259, 9.341, 15.858], [5.16, 2.6, 12.671], [4.287, 1.429, 10.528], [7.615, 5.301, 8.759], [2.109, 6.927, 8.497], [10.08, 1.79, 8.354], [5.848, 6.943, 10.356], [6.416, 6.373, 8.967], [4.412, 10.348, 8.316], [3.906, 3.559, 7.836], [4.159, 0.345, 6.78], [0.725, 9.83, 12.76], [7.878, 1.306, 16.874], [9.396, 4.462, 7.078], [4.296, 5.431, 13.152], [2.559, 4.098, 17.096], [6.806, 7.455, 6.471], [1.114, 6.364, 7.365], [6.284, 1.548, 8.851], [2.072, 2.208, 8.954], [2.573, 7.153, 5.336], [4.028, 4.717, 8.957], [5.128, 5.672, 8.304], [0.114, 3.474, 10.259], [10.132, 7.894, 9.57], [6.64, 1.864, 7.285], [7.368, 5.939, 6.216], [10.422, 7.409, 12.81], [1.292, 0.813, 12.406], [1.554, 5.58, 12.702], [0.956, 6.696, 13.837], [9.496, 8.738, 6.543], [3.752, 9.564, 5.888], [1.523, 3.654, 6.844], [2.488, 3.211, 15.771], [0.6, 2.121, 9.617], [4.668, 4.048, 10.3], [0.493, 5.216, 5.148], [2.868, 3.423, 11.957], [6.892, 3.44, 7.008], [0.496, 1.954, 13.289], [9.544, 8.254, 8.104], [1.056, 6.641, 5.773], [9.679, 6.461, 10.045], [9.687, 8.959, 10.762], [0.928, 1.056, 10.852], [3.296, 7.754, 7.752], [2.926, 1.389, 6.627], [8.011, 1.134, 6.888], [2.815, 0.594, 13.046], [2.87, 4.641, 13.016], [10.473, 7.84, 5.591], [5.292, 7.533, 5.855], [9.605, 1.288, 6.86], [10.063, 10.273, 6.478], [5.214, 0.526, 9.539], [0.107, 3.94, 6.14], [7.954, 8.522, 6.001], [10.096, 2.412, 5.751], [5.515, 8.351, 11.094], [2.682, 0.367, 18.116], [5.511, 0.173, 18.035], [1.998, 3.965, 21.816], [8.718, 0.464, 23.198], [7.29, 1.115, 18.765], [4.716, 7.47, 21.622], [3.471, 0.466, 23.207], [6.132, 2.216, 22.097], [3.568, 9.172, 19.793], [1.821, 8.914, 18.529], [1.892, 3.972, 19.137], [9.969, 3.968, 21.612], [3.861, 7.964, 17.617], [9.968, 0.467, 21.615], [4.767, 2.219, 23.574], [6.307, 8.906, 20.038], [4.717, 0.47, 21.62], [0.885, 5.716, 22.097], [2.492, 4.2, 14.523], [5.725, 10.194, 13.761], [8.446, 5.142, 16.548], [9.966, 7.467, 21.612], [1.997, 7.468, 21.817], [5.2, 7.88, 14.743], [10.015, 2.219, 23.572], [7.575, 9.217, 23.621], [7.575, 5.712, 23.626], [7.59, 3.392, 16.599], [6.132, 9.216, 22.099], [4.702, 5.655, 16.047], [3.506, 2.685, 19.426], [2.325, 2.216, 23.633], [5.312, 9.064, 16.624], [9.1, 9.984, 16.72], [8.895, 6.112, 19.081], [2.326, 9.217, 23.632], [8.453, 9.994, 18.729], [3.47, 7.466, 23.209], [7.247, 0.466, 21.806], [4.717, 3.974, 21.622], [1.997, 0.466, 21.819], [3.657, 5.515, 18.978], [0.884, 2.216, 22.101], [5.905, 3.532, 17.627], [10.031, 6.19, 17.22], [6.024, 5.789, 19.966], [10.016, 9.212, 23.572], [8.721, 7.462, 23.198], [9.56, 4.206, 19.63], [7.574, 2.214, 23.62], [4.122, 0.654, 19.52], [4.847, 7.53, 19.494], [0.884, 9.215, 22.1], [7.972, 7.939, 19.089], [7.247, 3.966, 21.807], [0.717, 9.111, 19.978], [9.157, 3.098, 15.017], [3.583, 2.048, 15.616], [7.244, 7.464, 21.814], [3.47, 3.966, 23.208], [10.016, 5.713, 23.569], [8.72, 3.963, 23.196], [1.361, 7.048, 17.596], [0.144, 4.362, 17.926], [4.767, 5.717, 23.584], [5.9, 2.049, 19.963], [2.324, 5.717, 23.628], [5.126, 4.017, 19.369], [9.072, 7.994, 17.323], [0.878, 5.42, 20.046], [4.769, 9.219, 23.578], [6.13, 5.714, 22.105], [6.674, 4.262, 14.832], [8.751, 9.306, 13.352], [3.558, 8.852, 13.672], [7.017, 8.77, 13.923], [7.35, 6.773, 14.324], [6.691, 8.234, 12.194], [8.699, 5.103, 14.341], [3.084, 6.144, 17.1], [0.648, 9.769, 17.03], [1.1, 2.301, 15.799], [9.868, 0.526, 15.185], [5.61, 5.811, 14.514], [10.55, 6.062, 15.05], [3.716, 9.898, 15.544], [10.336, 5.094, 11.227], [4.519, 1.272, 13.934], [8.226, 2.968, 18.772], [2.202, 7.538, 14.375], [5.816, 9.752, 10.329], [2.139, 0.423, 16.255], [0.625, 2.672, 19.879], [6.336, 7.722, 17.924]]}, "run_times": ["melt and quench of 2 cells with the learned potential PET-MAD, 64 runs (166 atoms): 2,144 to 5,477 s each on 4 vCPUs (AMD EPYC, Intel Xeon).", "r²SCAN relaxation, 127 runs (166 atoms): 121 to 1,001 s each on 16 vCPUs (AMD EPYC, Intel Xeon).", "HSE06 single point, 4 runs (166 atoms): 422 to 528 s each on 16 vCPUs (AMD EPYC)."]}